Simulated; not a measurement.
{"formula": "Al2O3", "space_group": "R-3c", "property": "the elastic constants, and the bulk, shear and Young's moduli", "method": {"name": "small strains, starting from the crystal as relaxed in vdW-DF3-opt2", "program": "VASP 6.6.1", "run_in": "vdW-DF3-opt2", "as_run": ["VASP strained the relaxed crystal, in vdW-DF3-opt2."], "in_general": "The cell is strained slightly along each independent direction, its atoms are relaxed, and the elastic constants are read from the stresses, in the ground state's own method and magnetic order. The moduli are Hill's means for a dense polycrystal at 0 K. They say how a perfect crystal gives at first, and nothing of when it yields or breaks. Our DFT code, VASP or ABINIT gives the forces and stresses, and our own scripts fit the constants to them. Outside our DFT code they also relax the atoms, and they correct VASP's stress for its cutoff."}, "notes": ["VASP strained the relaxed crystal, in vdW-DF3-opt2."], "values": {"bulk_modulus_in_GPa": 241, "shear_modulus_in_GPa": 154, "Young's_modulus_in_GPa": 382}, "structure": {"cell": {"a": 4.787, "c": 13.042}, "sites": [["Al", "12c", 0, 0, 0.1477], ["O", "18e", 0.306, 0, 0.25]], "relaxed_in": "vdW-DF3-opt2", "starting_structure": "a measured one from the Crystallography Open Database"}, "notes_on_the_results": {"notes": ["Elastic constants in GPa (atoms relaxed under strains of about 1%, x along a and y in the plane of a and b): C₁₁ = 468, C₁₂ = 153, C₁₃ = 115, C₃₃ = 467, C₄₄ = 142, C₁₄ = 19.9.", "A polycrystal, by Hill's mean: bulk modulus 241 GPa, shear modulus 154 GPa, Young's modulus 382 GPa, Poisson's ratio 0.24."]}, "run_times": {"this_calculation": ["The learned potential PET-OMat, finite-difference Hessian to precondition DFT's relaxation, 4 runs (10 atoms): 10 s each on 4 vCPUs (AMD EPYC), summing to 40 s.", "VASP, vdW-DF3-opt2 relaxation in a fixed cell for the elastic constants, 4 runs (10 atoms, 6×6×6 k-mesh, 2 steps): 77 to 92 s each on 16 vCPUs, summing to 5.7 min.", "Together these used 94 vCPU-minutes."]}}